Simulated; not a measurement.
{"formula": "MgHg3Se4", "space_group": "P-43m", "property": "quasiparticle band gap", "method": {"name": "G₀W₀ from HSE06, without phonons or spin–orbit coupling, but for the values that name the coupling", "program": "dft", "known_error": "In our tests on six crystals whose gaps in r²SCAN are too narrow to start from, G₀W₀ from HSE06 without spin–orbit coupling was 0.1 to 0.5 eV wider than the measured gap."}, "notes": ["For the gap with spin–orbit coupling, each band edge is moved as the coupling moves it in r²SCAN.", "The DFT code gives the quasiparticle levels, and our own scripts extrapolate them in plane waves and k-points and interpolate them onto a denser mesh of k-points.", "The remaining notes are on the crystal's structure and ground state.", "The ground state's two gaps alone don't show whether spin–orbit coupling has inverted the bands."], "structure": {"cell": {"a": 6.089}, "sites": [["Mg", "1a", 0, 0, 0], ["Hg", "3c", 0, 0.5, 0.5], ["Se", "4e", 0.2437, 0.2437, 0.2437]], "relaxed_in": "r²SCAN+rVV10", "starting_structure": "a calculated one, made by putting other elements into a structure from the Materials Project or the Crystallography Open Database and relaxing it with the learned potential PET-OMat"}, "values": {"band_gap_eV": 1.06, "gap_type": "direct", "valence_top_at": "Γ", "conduction_bottom_at": "Γ", "least_direct_gap_eV": 1.06, "numerical_error_eV": 0.08, "quasiparticle_weight_at_valence_top": 0.75, "quasiparticle_weight_at_conduction_bottom": 0.78, "gap_between_the_same_states_in_HSE06_eV": 0.77, "gap_between_the_same_states_with_bare_exchange_eV": 5.5, "band_gap_with_spin_orbit_eV": 0.97, "least_direct_gap_with_spin_orbit_eV": 0.97}, "ground_state": {"method": "r²SCAN+rVV10", "program": "dft", "energy_above_hull_meV_per_atom": 37, "band_gap_eV": 0.29, "band_gap_with_spin_orbit_eV": 0.19, "magnetic_order": "none"}, "notes_on_the_results": {"notes": ["On 64 k-points, with the screening and the empty bands cut off at 100 eV, G₀W₀'s gap is an unconverged 0.90 eV. Extrapolating the mesh, from 32 and 64 points, changes that by +0.07 eV. Extrapolating the basis, by runs with harder PAW files and cutoffs of up to 260 eV on a coarser mesh, and by a remainder that is fitted to higher cutoffs in small cells, changes it by +0.09 eV. The numerical error is about ±0.08 eV, mostly from the k-mesh.", "With the coupling, r²SCAN's least direct gap is 0.23 eV. Its bands are taken not to be inverted, since the states on the gap's two sides don't exchange their weights on the elements."]}, "run_times": {"this_property": ["G₀W₀@HSE06 quasiparticle energies with their ground state, 2 runs (8 atoms, 580 bands, 100 eV screening cutoff): 14 s (4 k-points) and 2.0 min (32 k-points) on 4 vCPUs (AMD EPYC).", "G₀W₀@HSE06 quasiparticle energies with their ground state, 4 runs (8 atoms): from 14 s (4 k-points, 619 bands, 105 eV screening cutoff) to 51 s (4×4×4 k-mesh, 580 bands, 100 eV screening cutoff) on 16 vCPUs (AMD EPYC), summing to 2.1 min.", "r²SCAN+rVV10 single point with band energies, 2 runs (8 atoms, 5×5×5 k-mesh): 5 s (bands at 1 k-point) and 15 s (bands at 6 k-points) on 4 vCPUs (AMD EPYC).", "r²SCAN single point, 2 runs (8 atoms): 5 s (54 k-points) and 7 s (256 k-points) on 4 vCPUs (AMD EPYC).", "r²SCAN single point with band energies, 3 runs (8 atoms, 5×5×5 k-mesh): from 6 s (bands at 2 k-points) to 10 s (bands at 36 k-points) on 4 vCPUs (AMD EPYC), summing to 25 s.", "r²SCAN+SOC single point with band energies (8 atoms, 5×5×5 k-mesh, with a search for the band edges over many further k-points): 12 s on 16 vCPUs (AMD EPYC).", "r²SCAN+SOC single point with band energies (8 atoms, 5×5×5 k-mesh, bands at 7 k-points): 14 s on 4 vCPUs (AMD EPYC).", "r²SCAN single point with band energies, 2 runs (8 atoms, 5×5×5 k-mesh): 5 s (bands at 1 k-point) and 5 s (bands at 7 k-points) on 4 vCPUs (AMD EPYC).", "Together these used 51 vCPU-minutes."]}}